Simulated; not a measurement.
{"formula": "La6GaSi2", "space_group": "Immm", "property": "electric field gradients and quadrupole couplings", "method": {"name": "r²SCAN", "program": "dft", "known_error": "In our tests on 74 crystals, 83 quadrupole couplings of various elements lay typically 10% from the measured ones, and within 25% four times in five, though small ones can be far off."}, "notes": ["The gradients are for atoms at rest. Vzz is the tensor's principal value of largest size. A coupling is the size of eQVzz/h, for the isotope's tabulated quadrupole moment Q (Stone, IAEA, INDC(NDS)-0833, 2021). A site's number counts its element's sites in the structure's order."], "caution": "Some of these results are doubtful; see the notes after them.", "values": {"sites": {"La1": {"Vzz_1e21_V_per_m2": 16.2, "asymmetry": 0.63, "isotope": "139La", "quadrupole_coupling_size_MHz": 80.6, "highest_NQR_line_MHz": 16.6}, "La2": {"Vzz_1e21_V_per_m2": 8.66, "asymmetry": 0.87, "isotope": "139La", "quadrupole_coupling_size_MHz": 43.1, "highest_NQR_line_MHz": 8.5}, "La3": {"Vzz_1e21_V_per_m2": -12.3, "asymmetry": 0.39, "isotope": "139La", "quadrupole_coupling_size_MHz": 61.5, "highest_NQR_line_MHz": 13.0}, "Ga1": {"Vzz_1e21_V_per_m2": -3.84, "asymmetry": 0.31, "Vzz_axis": "along b", "isotope": "69Ga", "quadrupole_coupling_size_MHz": 15.9, "highest_NQR_line_MHz": 8.07}, "Ga2": {"Vzz_1e21_V_per_m2": -4.73, "asymmetry": 0.7, "Vzz_axis": "along c", "isotope": "69Ga", "quadrupole_coupling_size_MHz": 19.5, "highest_NQR_line_MHz": 10.5}, "Si1": {"Vzz_1e21_V_per_m2": 3.48, "asymmetry": 0.16}, "Si2": {"Vzz_1e21_V_per_m2": -1.63, "asymmetry": 0.23}}}, "structure": {"cell": {"a": 9.966, "b": 10.378, "c": 10.553}, "sites": [["La", "8l", 0, 0.1996, 0.2462], ["La", "8m", 0.2882, 0, 0.3241], ["La", "8n", 0.2643, 0.1768, 0], ["Ga", "2a", 0, 0, 0], ["Ga", "2c", 0.5, 0.5, 0], ["Si", "4g", 0, 0.3772, 0], ["Si", "4j", 0.5, 0, 0.1121]], "relaxed_in": "r²SCAN", "starting_structure": "a calculated one from the Alexandria database"}, "ground_state": {"method": "r²SCAN", "program": "dft", "energy_above_hull_meV_per_atom": 22, "magnetic_order": "none"}, "notes_on_the_results": {"notes": ["By Löwdin's projections, Ga1's p orbital along the axis of Vzz holds 0.80 electrons, and the two across it 0.78 each on average; Ga2's p orbital along the axis of Vzz holds 0.88 electrons, and the two across it 0.83 each on average. These counts move charge from anions to cations, so they compare only between sites with like neighbours, and to about 0.03 electron. In our tests an imbalance of under 0.2 electron followed the gradient poorly.", "At La1, La2, La3, Si1 and Si2, a coarser mesh of k-points may change the gradient by up to a quarter, or by 0.04 × 10²¹ V/m² where it is small.", "Where the asymmetry is near 1, Vzz's sign and axis say little."]}, "run_times": {"this_property": ["r²SCAN single point with electric field gradients, 2 runs (18 atoms): 20 s (192 k-points) and 26 s (7×7×7 k-mesh) on 16 vCPUs (AMD EPYC).", "r²SCAN single point (18 atoms, 192 k-points): 30 s on 16 vCPUs (AMD EPYC).", "Together these used 20 vCPU-minutes."]}}